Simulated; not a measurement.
{"material": "amorphous Dy₀.₈Mg₀.₂O₁.₄ on GaN", "family": "amorphous insulators on GaN and silicon carbide", "design": {"channel": "GaN", "host": "Dy", "guest": "Mg", "share": 0.2, "nitrogen": 0}, "what": "one periodic stack of amorphous Dy₀.₈Mg₀.₂O₁.₄ and GaN(0001), with two interfaces", "formula": "Dy36Ga120Mg9H18N120O72", "method": "Quenched from the melt with the learned potential PET-MAD, and partly relaxed in r²SCAN (our DFT code) with the channel's inner planes held. The barriers use this stack's line-up, HSE06 edges for the channel, and dielectric-dependent PBE0 edges for the vibrating glass. The channel is two mirrored halves, whose backs are capped with hydrogen and face each other across a gap.", "check_against_measurements": {"summary": "Barriers for holes were compared with 18 photoemission values from three groups, mostly of simple oxides on GaN. A change of insulator within one group's values was 0.63 eV off, against 1.03 eV for predicting no change, but among the metal oxides alone it was hardly better than predicting no change. Barriers for electrons failed the same check (1.6 eV off, no better than no change), and oxynitrides, the interface's own dipole and the other properties are unchecked.", "properties": {"barrier for holes": {"bar": "missed, with an error in a change of 0.63 eV, where 0.5 was allowed and predicting no change gives 1.03", "least_change_taken_as_resolved": "0.65 eV"}}, "failed": {"barrier for electrons": "an error in a change of 1.63 eV, against a bar of 0.50 and 1.60 for predicting no change"}}, "caveats": ["The learned potential treated Dy as Y. DFT has Dy with its 4f shell in the core, so the edges leave out any 4f levels.", "The hybrid's gaps of these glasses can miss those of real films by about 2 eV either way. Silica's is 9.9 eV against a measured 8.9 (Afanas'ev and Stesmans, 2000), and MgO's barriers on GaN are 2.3 eV for holes and 0.1 for electrons, against a measured 1.2 and 2.8 (Supardan and colleagues, 2019)."], "caution": "Some of these results are doubtful; see the notes after them.", "quench_ps": 13.8, "barriers_ev": {"electrons": 2.083, "holes": 0.188}, "r2scan_gap_at_one_k_point_ev": 1.886, "largest_force_left_ev_angstrom": 0.053, "structure_from_learned_potential": {"lattice_angstrom": [[9.567, 5.524, 0.0], [-9.567, 5.524, 0.0], [0.0, 0.0, 48.18]], "sites_fractional": [["Ga", 0.0004, 0.5013, 0.5834], ["Ga", 0.1705, 0.8394, 0.5832], ["Ga", 0.0085, 0.0058, 0.5846], ["Ga", 0.1635, 0.3355, 0.5838], ["Ga", 0.3396, 0.6694, 0.5824], ["Ga", 0.3394, 0.1762, 0.583], ["Ga", 0.5034, 0.5036, 0.5845], ["Ga", 0.6773, 0.8414, 0.5833], ["Ga", 0.5017, 0.0024, 0.5744], ["Ga", 0.6667, 0.3394, 0.5836], ["Ga", 0.8358, 0.67, 0.5742], ["Ga", 0.831, 0.1652, 0.5825], ["N", 0.1696, 0.6703, 0.5702], ["N", 0.3349, 0.0049, 0.5687], ["N", 0.1702, 0.1713, 0.5696], ["N", 0.3349, 0.5008, 0.5698], ["N", 0.5077, 0.8372, 0.5687], ["N", 0.5032, 0.3403, 0.5687], ["N", 0.6679, 0.6701, 0.5689], ["N", 0.8419, 0.0041, 0.5691], ["N", 0.6671, 0.1723, 0.5686], ["N", 0.8362, 0.5024, 0.5687], ["N", 0.0043, 0.8374, 0.5688], ["N", 0.9972, 0.3347, 0.5693], ["Ga", 0.1668, 0.6667, 0.5292], ["Ga", 0.3317, 0.001, 0.5277], ["Ga", 0.1669, 0.1677, 0.5292], ["Ga", 0.3331, 0.4989, 0.5292], ["Ga", 0.5008, 0.8318, 0.5276], ["Ga", 0.5002, 0.3344, 0.5288], ["Ga", 0.6641, 0.6663, 0.5278], ["Ga", 0.8351, 0.0007, 0.5289], ["Ga", 0.669, 0.1695, 0.5277], ["Ga", 0.8339, 0.4982, 0.5277], ["Ga", 0.0025, 0.8363, 0.5277], ["Ga", 0.0003, 0.3335, 0.5289], ["N", 0.0, 0.5, 0.5152], ["N", 0.1667, 0.8333, 0.5152], ["N", 0.0, 0.0, 0.5152], ["N", 0.1667, 0.3333, 0.5152], ["N", 0.3333, 0.6667, 0.5152], ["N", 0.3333, 0.1667, 0.5152], ["N", 0.5, 0.5, 0.5152], ["N", 0.6667, 0.8333, 0.5152], ["N", 0.5, 0.0, 0.5152], ["N", 0.6667, 0.3333, 0.5152], ["N", 0.8333, 0.6667, 0.5152], ["N", 0.8333, 0.1667, 0.5152], ["Ga", 0.0, 0.5, 0.4745], ["Ga", 0.1667, 0.8333, 0.4745], ["Ga", 0.0, 0.0, 0.4745], ["Ga", 0.1667, 0.3333, 0.4745], ["Ga", 0.3333, 0.6667, 0.4745], ["Ga", 0.3333, 0.1667, 0.4745], ["Ga", 0.5, 0.5, 0.4745], ["Ga", 0.6667, 0.8333, 0.4745], ["Ga", 0.5, 0.0, 0.4745], ["Ga", 0.6667, 0.3333, 0.4745], ["Ga", 0.8333, 0.6667, 0.4745], ["Ga", 0.8333, 0.1667, 0.4745], ["N", 0.1667, 0.6667, 0.4613], ["N", 0.3333, 1.0, 0.4613], ["N", 0.1667, 0.1667, 0.4613], ["N", 0.3333, 0.5, 0.4613], ["N", 0.5, 0.8333, 0.4613], ["N", 0.5, 0.3333, 0.4613], ["N", 0.6667, 0.6667, 0.4613], ["N", 0.8333, 1.0, 0.4613], ["N", 0.6667, 0.1667, 0.4613], ["N", 0.8333, 0.5, 0.4613], ["N", 0.0, 0.8333, 0.4613], ["N", 1.0, 0.3333, 0.4613], ["Ga", 0.1667, 0.6667, 0.4206], ["Ga", 0.3333, 1.0, 0.4206], ["Ga", 0.1667, 0.1667, 0.4206], ["Ga", 0.3333, 0.5, 0.4206], ["Ga", 0.5, 0.8333, 0.4206], ["Ga", 0.5, 0.3333, 0.4206], ["Ga", 0.6667, 0.6667, 0.4206], ["Ga", 0.8333, 1.0, 0.4206], ["Ga", 0.6667, 0.1667, 0.4206], ["Ga", 0.8333, 0.5, 0.4206], ["Ga", 0.0, 0.8333, 0.4206], ["Ga", 1.0, 0.3333, 0.4206], ["N", 0.0, 0.5, 0.4074], ["N", 0.1667, 0.8333, 0.4074], ["N", 0.0, 0.0, 0.4074], ["N", 0.1667, 0.3333, 0.4074], ["N", 0.3333, 0.6667, 0.4074], ["N", 0.3333, 0.1667, 0.4074], ["N", 0.5, 0.5, 0.4074], ["N", 0.6667, 0.8333, 0.4074], ["N", 0.5, 0.0, 0.4074], ["N", 0.6667, 0.3333, 0.4074], ["N", 0.8333, 0.6667, 0.4074], ["N", 0.8333, 0.1667, 0.4074], ["Ga", 0.0, 0.5, 0.3667], ["Ga", 0.1667, 0.8333, 0.3667], ["Ga", 0.0, 0.0, 0.3667], ["Ga", 0.1667, 0.3333, 0.3667], ["Ga", 0.3333, 0.6667, 0.3667], ["Ga", 0.3333, 0.1667, 0.3667], ["Ga", 0.5, 0.5, 0.3667], ["Ga", 0.6667, 0.8333, 0.3667], ["Ga", 0.5, 0.0, 0.3667], ["Ga", 0.6667, 0.3333, 0.3667], ["Ga", 0.8333, 0.6667, 0.3667], ["Ga", 0.8333, 0.1667, 0.3667], ["N", 0.1667, 0.6667, 0.3534], ["N", 0.3333, 1.0, 0.3534], ["N", 0.1667, 0.1667, 0.3534], ["N", 0.3333, 0.5, 0.3534], ["N", 0.5, 0.8333, 0.3534], ["N", 0.5, 0.3333, 0.3534], ["N", 0.6667, 0.6667, 0.3534], ["N", 0.8333, 1.0, 0.3534], ["N", 0.6667, 0.1667, 0.3534], ["N", 0.8333, 0.5, 0.3534], ["N", 0.0, 0.8333, 0.3534], ["N", 1.0, 0.3333, 0.3534], ["H", 0.3333, 1.0, 0.3323], ["H", 0.1667, 0.1667, 0.3323], ["H", 0.3333, 0.5, 0.3323], ["H", 0.5, 0.8333, 0.3323], ["H", 0.6667, 0.6667, 0.3323], ["H", 0.6667, 0.1667, 0.3323], ["H", 0.8333, 0.5, 0.3323], ["H", 0.0, 0.8333, 0.3323], ["H", 1.0, 0.3333, 0.3323], ["Ga", 0.0091, 0.4992, 0.9986], ["Ga", 0.1736, 0.8361, 0.9982], ["Ga", 0.0062, 0.9996, 0.9989], ["Ga", 0.1698, 0.3287, 0.9999], ["Ga", 0.3362, 0.6631, 0.0091], ["Ga", 0.3464, 0.1713, 0.9965], ["Ga", 0.5112, 0.5077, 0.9998], ["Ga", 0.674, 0.8345, 0.0075], ["Ga", 0.4968, 0.9928, 0.9978], ["Ga", 0.6747, 0.3399, 0.9995], ["Ga", 0.8411, 0.6645, 0.0002], ["Ga", 0.827, 0.1666, 0.9987], ["N", 0.1723, 0.6693, 0.0139], ["N", 0.3368, 0.0011, 0.0124], ["N", 0.1741, 0.1639, 0.0126], ["N", 0.3369, 0.4965, 0.0139], ["N", 0.5047, 0.8316, 0.0143], ["N", 0.508, 0.3406, 0.0131], ["N", 0.6762, 0.6697, 0.0146], ["N", 0.839, 0.0039, 0.0131], ["N", 0.6614, 0.1631, 0.0127], ["N", 0.8444, 0.5013, 0.0139], ["N", 0.0061, 0.8343, 0.013], ["N", 0.0012, 0.3289, 0.0126], ["Ga", 0.1641, 0.6671, 0.0547], ["Ga", 0.3335, 0.0009, 0.0528], ["Ga", 0.1685, 0.1656, 0.0531], ["Ga", 0.3334, 0.4965, 0.055], ["Ga", 0.5011, 0.8359, 0.0558], ["Ga", 0.5007, 0.3329, 0.0533], ["Ga", 0.6679, 0.6649, 0.0551], ["Ga", 0.8371, 0.0035, 0.0544], ["Ga", 0.6658, 0.1666, 0.0532], ["Ga", 0.8344, 0.4995, 0.0538], ["Ga", 0.0011, 0.8338, 0.0533], ["Ga", 1.0, 0.333, 0.0532], ["N", 0.0, 0.5, 0.0672], ["N", 0.1667, 0.8333, 0.0672], ["N", 0.0, 0.0, 0.0672], ["N", 0.1667, 0.3333, 0.0672], ["N", 0.3333, 0.6667, 0.0672], ["N", 0.3333, 0.1667, 0.0672], ["N", 0.5, 0.5, 0.0672], ["N", 0.6667, 0.8333, 0.0672], ["N", 0.5, 0.0, 0.0672], ["N", 0.6667, 0.3333, 0.0672], ["N", 0.8333, 0.6667, 0.0672], ["N", 0.8333, 0.1667, 0.0672], ["Ga", 0.0, 0.5, 0.1078], ["Ga", 0.1667, 0.8333, 0.1078], ["Ga", 0.0, 0.0, 0.1078], ["Ga", 0.1667, 0.3333, 0.1078], ["Ga", 0.3333, 0.6667, 0.1078], ["Ga", 0.3333, 0.1667, 0.1078], ["Ga", 0.5, 0.5, 0.1078], ["Ga", 0.6667, 0.8333, 0.1078], ["Ga", 0.5, 0.0, 0.1078], ["Ga", 0.6667, 0.3333, 0.1078], ["Ga", 0.8333, 0.6667, 0.1078], ["Ga", 0.8333, 0.1667, 0.1078], ["N", 0.1667, 0.6667, 0.1211], ["N", 0.3333, 1.0, 0.1211], ["N", 0.1667, 0.1667, 0.1211], ["N", 0.3333, 0.5, 0.1211], ["N", 0.5, 0.8333, 0.1211], ["N", 0.5, 0.3333, 0.1211], ["N", 0.6667, 0.6667, 0.1211], ["N", 0.8333, 1.0, 0.1211], ["N", 0.6667, 0.1667, 0.1211], ["N", 0.8333, 0.5, 0.1211], ["N", 0.0, 0.8333, 0.1211], ["N", 1.0, 0.3333, 0.1211], ["Ga", 0.1667, 0.6667, 0.1617], ["Ga", 0.3333, 1.0, 0.1617], ["Ga", 0.1667, 0.1667, 0.1617], ["Ga", 0.3333, 0.5, 0.1617], ["Ga", 0.5, 0.8333, 0.1617], ["Ga", 0.5, 0.3333, 0.1617], ["Ga", 0.6667, 0.6667, 0.1617], ["Ga", 0.8333, 1.0, 0.1617], ["Ga", 0.6667, 0.1667, 0.1617], ["Ga", 0.8333, 0.5, 0.1617], ["Ga", 0.0, 0.8333, 0.1617], ["Ga", 1.0, 0.3333, 0.1617], ["N", 0.0, 0.5, 0.175], ["N", 0.1667, 0.8333, 0.175], ["N", 0.0, 0.0, 0.175], ["N", 0.1667, 0.3333, 0.175], ["N", 0.3333, 0.6667, 0.175], ["N", 0.3333, 0.1667, 0.175], ["N", 0.5, 0.5, 0.175], ["N", 0.6667, 0.8333, 0.175], ["N", 0.5, 0.0, 0.175], ["N", 0.6667, 0.3333, 0.175], ["N", 0.8333, 0.6667, 0.175], ["N", 0.8333, 0.1667, 0.175], ["Ga", 0.0, 0.5, 0.2156], ["Ga", 0.1667, 0.8333, 0.2156], ["Ga", 0.0, 0.0, 0.2156], ["Ga", 0.1667, 0.3333, 0.2156], ["Ga", 0.3333, 0.6667, 0.2156], ["Ga", 0.3333, 0.1667, 0.2156], ["Ga", 0.5, 0.5, 0.2156], ["Ga", 0.6667, 0.8333, 0.2156], ["Ga", 0.5, 0.0, 0.2156], ["Ga", 0.6667, 0.3333, 0.2156], ["Ga", 0.8333, 0.6667, 0.2156], ["Ga", 0.8333, 0.1667, 0.2156], ["N", 0.1667, 0.6667, 0.2289], ["N", 0.3333, 1.0, 0.2289], ["N", 0.1667, 0.1667, 0.2289], ["N", 0.3333, 0.5, 0.2289], ["N", 0.5, 0.8333, 0.2289], ["N", 0.5, 0.3333, 0.2289], ["N", 0.6667, 0.6667, 0.2289], ["N", 0.8333, 1.0, 0.2289], ["N", 0.6667, 0.1667, 0.2289], ["N", 0.8333, 0.5, 0.2289], ["N", 0.0, 0.8333, 0.2289], ["N", 1.0, 0.3333, 0.2289], ["H", 0.3333, 1.0, 0.2501], ["H", 0.1667, 0.1667, 0.2501], ["H", 0.3333, 0.5, 0.2501], ["H", 0.5, 0.8333, 0.2501], ["H", 0.6667, 0.6667, 0.2501], ["H", 0.6667, 0.1667, 0.2501], ["H", 0.8333, 0.5, 0.2501], ["H", 0.0, 0.8333, 0.2501], ["H", 1.0, 0.3333, 0.2501], ["O", 0.1857, 0.8562, 0.621], ["Dy", 0.3992, 0.8967, 0.694], ["O", 0.3358, 0.548, 0.8583], ["O", 0.0239, 0.2448, 0.9013], ["O", 0.9326, 0.9431, 0.7156], ["O", 0.8587, 0.0328, 0.855], ["O", 0.8178, 0.5539, 0.7942], ["O", 0.6693, 0.3603, 0.6203], ["O", 0.7334, 0.7143, 0.6693], ["O", 0.1965, 0.165, 0.674], ["O", 0.369, 0.0097, 0.7301], ["O", 0.4987, 0.9488, 0.8349], ["O", 0.4961, 0.3213, 0.8403], ["Dy", 0.4109, 0.9467, 0.8758], ["Mg", 0.7784, 0.8309, 0.8597], ["Dy", 0.0116, 0.0964, 0.8217], ["O", 0.7868, 0.3147, 0.9083], ["O", 0.6998, 0.8433, 0.6205], ["Dy", 0.5392, 0.0042, 0.7548], ["O", 0.739, 0.1169, 0.7357], ["O", 0.4802, 0.9502, 0.961], ["Dy", 0.3855, 0.3794, 0.9388], ["O", 0.8213, 0.5444, 0.8645], ["O", 0.9897, 0.9876, 0.9605], ["Dy", 0.2395, 0.3182, 0.7659], ["Dy", 0.8774, 0.2729, 0.77], ["Dy", 0.9572, 0.3104, 0.6455], ["Mg", 0.459, 0.6666, 0.89], ["Mg", 0.6967, 0.064, 0.6544], ["O", 0.397, 0.7946, 0.9032], ["O", 0.2077, 0.3227, 0.8121], ["Dy", 0.8797, 0.4657, 0.8298], ["Dy", 0.5061, 0.1431, 0.8199], ["O", 0.7035, 0.2345, 0.6657], ["Dy", 0.1803, 0.9678, 0.7573], ["O", 0.5506, 0.8905, 0.6668], ["O", 0.7115, 0.2575, 0.8453], ["Dy", 0.2264, 0.5487, 0.7048], ["O", 0.8513, 0.4349, 0.7464], ["Dy", 0.5245, 0.6996, 0.6495], ["O", 0.9985, 0.5051, 0.622], ["Dy", 0.4961, 0.6652, 0.7584], ["O", 0.9585, 0.8486, 0.8373], ["Dy", 0.8225, 0.7471, 0.8001], ["O", 0.6503, 0.719, 0.8271], ["O", 0.3442, 0.5281, 0.6721], ["Mg", 0.1595, 0.8733, 0.8265], ["Dy", 0.0432, 0.1658, 0.7037], ["O", 0.3983, 0.2038, 0.96], ["Dy", 0.3869, 0.193, 0.7033], ["O", 0.9164, 0.7333, 0.9133], ["Dy", 0.6294, 0.352, 0.8788], ["Mg", 0.2174, 0.0282, 0.6425], ["O", 0.5885, 0.3114, 0.7238], ["Dy", 0.8385, 0.9813, 0.7558], ["O", 0.6272, 0.2087, 0.7822], ["O", 0.8825, 0.1008, 0.6694], ["O", 0.0126, 0.3863, 0.8516], ["O", 0.0945, 0.6096, 0.9065], ["Dy", 0.6978, 0.6613, 0.9274], ["O", 0.6596, 0.7575, 0.8927], ["O", 0.3043, 0.492, 0.74], ["O", 0.2095, 0.7139, 0.6828], ["Dy", 0.1934, 0.5366, 0.8213], ["Dy", 0.0219, 0.7271, 0.8758], ["O", 0.4395, 0.79, 0.7297], ["Dy", 0.7023, 0.5087, 0.6546], ["O", 0.5136, 0.5212, 0.6224], ["O", 0.712, 0.3577, 0.9626], ["O", 0.3766, 0.0507, 0.6683], ["O", 0.098, 0.6705, 0.8336], ["Dy", 0.4482, 0.4787, 0.8248], ["O", 0.8379, 0.5421, 0.6896], ["Dy", 0.1558, 0.4602, 0.8891], ["O", 0.1431, 0.3334, 0.6218], ["Dy", 0.2667, 0.7094, 0.9386], ["O", 0.6213, 0.8834, 0.7766], ["O", 0.182, 0.3137, 0.9624], ["O", 0.8045, 0.15, 0.9609], ["O", 0.8453, 0.6636, 0.9627], ["Dy", 0.7864, 0.3339, 0.7057], ["Dy", 0.1829, 0.6824, 0.6396], ["Mg", 0.5507, 0.8241, 0.8152], ["O", 0.5274, 0.5565, 0.9633], ["O", 0.7277, 0.713, 0.7527], ["Dy", 0.599, 0.1609, 0.9401], ["O", 0.0322, 0.7524, 0.7465], ["Dy", 0.6432, 0.4014, 0.7638], ["O", 0.3938, 0.6411, 0.7999], ["Mg", 0.9794, 0.5892, 0.7687], ["O", 0.0252, 0.3705, 0.6906], ["O", 0.3271, 0.5326, 0.9193], ["Mg", 0.0112, 0.8336, 0.9469], ["Dy", 0.8678, 0.9205, 0.6507], ["O", 0.1671, 0.8181, 0.9603], ["O", 0.0239, 0.4686, 0.7912], ["O", 0.0346, 0.9908, 0.6217], ["Dy", 0.8922, 0.5032, 0.935], ["O", 0.9924, 0.9568, 0.783], ["O", 0.0556, 0.516, 0.9618], ["Dy", 0.8421, 0.2031, 0.8722], ["O", 0.2343, 0.1683, 0.736], ["O", 0.8695, 0.1117, 0.796], ["Dy", 0.3232, 0.3501, 0.6466], ["O", 0.3565, 0.187, 0.6206], ["Mg", 0.5265, 0.2116, 0.6457], ["Dy", 0.8614, 0.7184, 0.7169], ["O", 0.8016, 0.1464, 0.6194], ["O", 0.0203, 0.2214, 0.7475], ["O", 0.4774, 0.4442, 0.7795], ["O", 0.5725, 0.4541, 0.9117], ["O", 0.5128, 0.137, 0.8985], ["O", 0.3599, 0.6912, 0.6198], ["Dy", 0.9892, 0.171, 0.9424], ["O", 0.2166, 0.9224, 0.8651], ["O", 0.5035, 0.3522, 0.6691], ["O", 0.2894, 0.9996, 0.7976]]}, "structure_after_r2scan": {"lattice_angstrom": [[9.567, 5.524, 0.0], [-9.567, 5.524, 0.0], [0.0, 0.0, 48.18]], "sites_fractional": [["Ga", 0.9966, 0.4986, 0.5831], ["Ga", 0.1672, 0.8358, 0.583], ["Ga", 0.0025, 0.0014, 0.5853], ["Ga", 0.1566, 0.3313, 0.5836], ["Ga", 0.3366, 0.6673, 0.5816], ["Ga", 0.3344, 0.1736, 0.5829], ["Ga", 0.4975, 0.4999, 0.585], ["Ga", 0.6737, 0.8404, 0.5851], ["Ga", 0.5, 0.0014, 0.5751], ["Ga", 0.6619, 0.3362, 0.5838], ["Ga", 0.8329, 0.6682, 0.5752], ["Ga", 0.8262, 0.1638, 0.5822], ["N", 0.1663, 0.6675, 0.5696], ["N", 0.3325, 0.003, 0.5689], ["N", 0.1643, 0.1672, 0.5697], ["N", 0.33, 0.4969, 0.5696], ["N", 0.5061, 0.8365, 0.5688], ["N", 0.4987, 0.338, 0.5687], ["N", 0.6645, 0.6688, 0.5699], ["N", 0.8374, 0.0015, 0.5696], ["N", 0.6633, 0.1715, 0.5679], ["N", 0.8319, 0.5001, 0.5688], ["N", 0.0013, 0.8354, 0.5688], ["N", 0.9927, 0.3324, 0.5688], ["Ga", 0.1663, 0.6664, 0.5291], ["Ga", 0.3318, 0.001, 0.528], ["Ga", 0.1659, 0.167, 0.5294], ["Ga", 0.3325, 0.4981, 0.5293], ["Ga", 0.5012, 0.8323, 0.528], ["Ga", 0.4997, 0.3343, 0.529], ["Ga", 0.6637, 0.6664, 0.5286], ["Ga", 0.8346, 0.0001, 0.5294], ["Ga", 0.6681, 0.1692, 0.5277], ["Ga", 0.8333, 0.4981, 0.5281], ["Ga", 0.0019, 0.8359, 0.5281], ["Ga", 0.9997, 0.3332, 0.5288], ["N", 0.0, 0.5, 0.5152], ["N", 0.1667, 0.8333, 0.5152], ["N", 0.0, 0.0, 0.5152], ["N", 0.1667, 0.3333, 0.5152], ["N", 0.3333, 0.6667, 0.5152], ["N", 0.3333, 0.1667, 0.5152], ["N", 0.5, 0.5, 0.5152], ["N", 0.6667, 0.8333, 0.5152], ["N", 0.5, 0.0, 0.5152], ["N", 0.6667, 0.3333, 0.5152], ["N", 0.8333, 0.6667, 0.5152], ["N", 0.8333, 0.1667, 0.5152], ["Ga", 0.0, 0.5, 0.4745], ["Ga", 0.1667, 0.8333, 0.4745], ["Ga", 0.0, 0.0, 0.4745], ["Ga", 0.1667, 0.3333, 0.4745], ["Ga", 0.3333, 0.6667, 0.4745], ["Ga", 0.3333, 0.1667, 0.4745], ["Ga", 0.5, 0.5, 0.4745], ["Ga", 0.6667, 0.8333, 0.4745], ["Ga", 0.5, 0.0, 0.4745], ["Ga", 0.6667, 0.3333, 0.4745], ["Ga", 0.8333, 0.6667, 0.4745], ["Ga", 0.8333, 0.1667, 0.4745], ["N", 0.1667, 0.6667, 0.4613], ["N", 0.3333, 1.0, 0.4613], ["N", 0.1667, 0.1667, 0.4613], ["N", 0.3333, 0.5, 0.4613], ["N", 0.5, 0.8333, 0.4613], ["N", 0.5, 0.3333, 0.4613], ["N", 0.6667, 0.6667, 0.4613], ["N", 0.8333, 1.0, 0.4613], ["N", 0.6667, 0.1667, 0.4613], ["N", 0.8333, 0.5, 0.4613], ["N", 0.0, 0.8333, 0.4613], ["N", 1.0, 0.3333, 0.4613], ["Ga", 0.1667, 0.6667, 0.4206], ["Ga", 0.3333, 1.0, 0.4206], ["Ga", 0.1667, 0.1667, 0.4206], ["Ga", 0.3333, 0.5, 0.4206], ["Ga", 0.5, 0.8333, 0.4206], ["Ga", 0.5, 0.3333, 0.4206], ["Ga", 0.6667, 0.6667, 0.4206], ["Ga", 0.8333, 1.0, 0.4206], ["Ga", 0.6667, 0.1667, 0.4206], ["Ga", 0.8333, 0.5, 0.4206], ["Ga", 0.0, 0.8333, 0.4206], ["Ga", 1.0, 0.3333, 0.4206], ["N", 0.0, 0.5, 0.4074], ["N", 0.1667, 0.8333, 0.4074], ["N", 0.0, 0.0, 0.4074], ["N", 0.1667, 0.3333, 0.4074], ["N", 0.3333, 0.6667, 0.4074], ["N", 0.3333, 0.1667, 0.4074], ["N", 0.5, 0.5, 0.4074], ["N", 0.6667, 0.8333, 0.4074], ["N", 0.5, 0.0, 0.4074], ["N", 0.6667, 0.3333, 0.4074], ["N", 0.8333, 0.6667, 0.4074], ["N", 0.8333, 0.1667, 0.4074], ["Ga", 0.0, 0.5, 0.3667], ["Ga", 0.1667, 0.8333, 0.3667], ["Ga", 0.0, 0.0, 0.3667], ["Ga", 0.1667, 0.3333, 0.3667], ["Ga", 0.3333, 0.6667, 0.3667], ["Ga", 0.3333, 0.1667, 0.3667], ["Ga", 0.5, 0.5, 0.3667], ["Ga", 0.6667, 0.8333, 0.3667], ["Ga", 0.5, 0.0, 0.3667], ["Ga", 0.6667, 0.3333, 0.3667], ["Ga", 0.8333, 0.6667, 0.3667], ["Ga", 0.8333, 0.1667, 0.3667], ["N", 0.1667, 0.6667, 0.3534], ["N", 0.3333, 1.0, 0.3534], ["N", 0.1667, 0.1667, 0.3534], ["N", 0.3333, 0.5, 0.3534], ["N", 0.5, 0.8333, 0.3534], ["N", 0.5, 0.3333, 0.3534], ["N", 0.6667, 0.6667, 0.3534], ["N", 0.8333, 1.0, 0.3534], ["N", 0.6667, 0.1667, 0.3534], ["N", 0.8333, 0.5, 0.3534], ["N", 0.0, 0.8333, 0.3534], ["N", 1.0, 0.3333, 0.3534], ["H", 0.3333, 1.0, 0.3323], ["H", 0.1667, 0.1667, 0.3323], ["H", 0.3333, 0.5, 0.3323], ["H", 0.5, 0.8333, 0.3323], ["H", 0.6667, 0.6667, 0.3323], ["H", 0.6667, 0.1667, 0.3323], ["H", 0.8333, 0.5, 0.3323], ["H", 0.0, 0.8333, 0.3323], ["H", 1.0, 0.3333, 0.3323], ["Ga", 0.0024, 0.4965, 0.9982], ["Ga", 0.1702, 0.8346, 0.9974], ["Ga", 0.0012, 0.996, 0.9988], ["Ga", 0.1631, 0.3262, 0.9999], ["Ga", 0.3347, 0.663, 0.008], ["Ga", 0.3394, 0.1693, 0.9968], ["Ga", 0.5056, 0.5055, 0.9994], ["Ga", 0.6713, 0.8341, 0.007], ["Ga", 0.4972, 0.9964, 0.9976], ["Ga", 0.6696, 0.3356, 1.0], ["Ga", 0.8349, 0.6611, 0.9999], ["Ga", 0.8255, 0.166, 0.9992], ["N", 0.1691, 0.6672, 0.013], ["N", 0.3332, 0.0, 0.0122], ["N", 0.1688, 0.1619, 0.0126], ["N", 0.3323, 0.4948, 0.0137], ["N", 0.5023, 0.8322, 0.0139], ["N", 0.5028, 0.3384, 0.0129], ["N", 0.6708, 0.6675, 0.0143], ["N", 0.8366, 0.0021, 0.0135], ["N", 0.6604, 0.1628, 0.0135], ["N", 0.8392, 0.4989, 0.0138], ["N", 0.0018, 0.8307, 0.0127], ["N", 0.9985, 0.3299, 0.0131], ["Ga", 0.1638, 0.6669, 0.0541], ["Ga", 0.3329, 0.0007, 0.0526], ["Ga", 0.1678, 0.1653, 0.053], ["Ga", 0.3329, 0.4965, 0.0546], ["Ga", 0.5008, 0.8359, 0.0553], ["Ga", 0.5001, 0.3328, 0.0531], ["Ga", 0.6675, 0.6649, 0.0547], ["Ga", 0.8366, 0.0031, 0.0543], ["Ga", 0.6657, 0.1665, 0.0534], ["Ga", 0.834, 0.4993, 0.0536], ["Ga", 0.0006, 0.8333, 0.053], ["Ga", 0.9996, 0.3332, 0.0532], ["N", 0.0, 0.5, 0.0672], ["N", 0.1667, 0.8333, 0.0672], ["N", 0.0, 0.0, 0.0672], ["N", 0.1667, 0.3333, 0.0672], ["N", 0.3333, 0.6667, 0.0672], ["N", 0.3333, 0.1667, 0.0672], ["N", 0.5, 0.5, 0.0672], ["N", 0.6667, 0.8333, 0.0672], ["N", 0.5, 0.0, 0.0672], ["N", 0.6667, 0.3333, 0.0672], ["N", 0.8333, 0.6667, 0.0672], ["N", 0.8333, 0.1667, 0.0672], ["Ga", 0.0, 0.5, 0.1078], ["Ga", 0.1667, 0.8333, 0.1078], ["Ga", 0.0, 0.0, 0.1078], ["Ga", 0.1667, 0.3333, 0.1078], ["Ga", 0.3333, 0.6667, 0.1078], ["Ga", 0.3333, 0.1667, 0.1078], ["Ga", 0.5, 0.5, 0.1078], ["Ga", 0.6667, 0.8333, 0.1078], ["Ga", 0.5, 0.0, 0.1078], ["Ga", 0.6667, 0.3333, 0.1078], ["Ga", 0.8333, 0.6667, 0.1078], ["Ga", 0.8333, 0.1667, 0.1078], ["N", 0.1667, 0.6667, 0.1211], ["N", 0.3333, 1.0, 0.1211], ["N", 0.1667, 0.1667, 0.1211], ["N", 0.3333, 0.5, 0.1211], ["N", 0.5, 0.8333, 0.1211], ["N", 0.5, 0.3333, 0.1211], ["N", 0.6667, 0.6667, 0.1211], ["N", 0.8333, 1.0, 0.1211], ["N", 0.6667, 0.1667, 0.1211], ["N", 0.8333, 0.5, 0.1211], ["N", 0.0, 0.8333, 0.1211], ["N", 1.0, 0.3333, 0.1211], ["Ga", 0.1667, 0.6667, 0.1617], ["Ga", 0.3333, 1.0, 0.1617], ["Ga", 0.1667, 0.1667, 0.1617], ["Ga", 0.3333, 0.5, 0.1617], ["Ga", 0.5, 0.8333, 0.1617], ["Ga", 0.5, 0.3333, 0.1617], ["Ga", 0.6667, 0.6667, 0.1617], ["Ga", 0.8333, 1.0, 0.1617], ["Ga", 0.6667, 0.1667, 0.1617], ["Ga", 0.8333, 0.5, 0.1617], ["Ga", 0.0, 0.8333, 0.1617], ["Ga", 1.0, 0.3333, 0.1617], ["N", 0.0, 0.5, 0.175], ["N", 0.1667, 0.8333, 0.175], ["N", 0.0, 0.0, 0.175], ["N", 0.1667, 0.3333, 0.175], ["N", 0.3333, 0.6667, 0.175], ["N", 0.3333, 0.1667, 0.175], ["N", 0.5, 0.5, 0.175], ["N", 0.6667, 0.8333, 0.175], ["N", 0.5, 0.0, 0.175], ["N", 0.6667, 0.3333, 0.175], ["N", 0.8333, 0.6667, 0.175], ["N", 0.8333, 0.1667, 0.175], ["Ga", 0.0, 0.5, 0.2156], ["Ga", 0.1667, 0.8333, 0.2156], ["Ga", 0.0, 0.0, 0.2156], ["Ga", 0.1667, 0.3333, 0.2156], ["Ga", 0.3333, 0.6667, 0.2156], ["Ga", 0.3333, 0.1667, 0.2156], ["Ga", 0.5, 0.5, 0.2156], ["Ga", 0.6667, 0.8333, 0.2156], ["Ga", 0.5, 0.0, 0.2156], ["Ga", 0.6667, 0.3333, 0.2156], ["Ga", 0.8333, 0.6667, 0.2156], ["Ga", 0.8333, 0.1667, 0.2156], ["N", 0.1667, 0.6667, 0.2289], ["N", 0.3333, 1.0, 0.2289], ["N", 0.1667, 0.1667, 0.2289], ["N", 0.3333, 0.5, 0.2289], ["N", 0.5, 0.8333, 0.2289], ["N", 0.5, 0.3333, 0.2289], ["N", 0.6667, 0.6667, 0.2289], ["N", 0.8333, 1.0, 0.2289], ["N", 0.6667, 0.1667, 0.2289], ["N", 0.8333, 0.5, 0.2289], ["N", 0.0, 0.8333, 0.2289], ["N", 1.0, 0.3333, 0.2289], ["H", 0.3333, 1.0, 0.2501], ["H", 0.1667, 0.1667, 0.2501], ["H", 0.3333, 0.5, 0.2501], ["H", 0.5, 0.8333, 0.2501], ["H", 0.6667, 0.6667, 0.2501], ["H", 0.6667, 0.1667, 0.2501], ["H", 0.8333, 0.5, 0.2501], ["H", 0.0, 0.8333, 0.2501], ["H", 1.0, 0.3333, 0.2501], ["O", 0.1785, 0.8468, 0.6207], ["Dy", 0.3696, 0.885, 0.6937], ["O", 0.2988, 0.5282, 0.8568], ["O", 0.9867, 0.2302, 0.9006], ["O", 0.8958, 0.9253, 0.7111], ["O", 0.8185, 0.0149, 0.8541], ["O", 0.7753, 0.5345, 0.7933], ["O", 0.6521, 0.3539, 0.6204], ["O", 0.7035, 0.7004, 0.6705], ["O", 0.1689, 0.1594, 0.6736], ["O", 0.3282, 0.9913, 0.7296], ["O", 0.4579, 0.9299, 0.834], ["O", 0.4565, 0.304, 0.8393], ["Dy", 0.3732, 0.9327, 0.8749], ["Mg", 0.7402, 0.8122, 0.8578], ["Dy", 0.9675, 0.0737, 0.8201], ["O", 0.7415, 0.297, 0.9071], ["O", 0.6914, 0.8449, 0.6227], ["Dy", 0.4943, 0.9836, 0.7552], ["O", 0.6923, 0.093, 0.7353], ["O", 0.476, 0.964, 0.961], ["Dy", 0.3646, 0.3785, 0.9385], ["O", 0.7827, 0.5304, 0.8626], ["O", 0.9781, 0.9769, 0.9606], ["Dy", 0.196, 0.2982, 0.765], ["Dy", 0.8327, 0.2492, 0.7696], ["Dy", 0.9362, 0.3014, 0.6455], ["Mg", 0.4246, 0.6528, 0.8882], ["Mg", 0.6728, 0.0474, 0.6525], ["O", 0.36, 0.7786, 0.9016], ["O", 0.1642, 0.3031, 0.811], ["Dy", 0.8389, 0.446, 0.8285], ["Dy", 0.4664, 0.1251, 0.8194], ["O", 0.6729, 0.2139, 0.6652], ["Dy", 0.1395, 0.9493, 0.7566], ["O", 0.5184, 0.8787, 0.6658], ["O", 0.6712, 0.2389, 0.845], ["Dy", 0.1934, 0.5396, 0.704], ["O", 0.8086, 0.4131, 0.7462], ["Dy", 0.5085, 0.6931, 0.6502], ["O", 0.9917, 0.5004, 0.6214], ["Dy", 0.4544, 0.643, 0.7574], ["O", 0.9204, 0.8345, 0.8347], ["Dy", 0.782, 0.7293, 0.7981], ["O", 0.6097, 0.6986, 0.8255], ["O", 0.3073, 0.5246, 0.6694], ["Mg", 0.1189, 0.8534, 0.8251], ["Dy", 0.0135, 0.1553, 0.7038], ["O", 0.3771, 0.2002, 0.9596], ["Dy", 0.3498, 0.1757, 0.7031], ["O", 0.8907, 0.721, 0.9128], ["Dy", 0.5917, 0.3381, 0.8772], ["Mg", 0.1985, 0.0161, 0.6414], ["O", 0.551, 0.2898, 0.7232], ["Dy", 0.7934, 0.9607, 0.754], ["O", 0.5853, 0.1888, 0.7818], ["O", 0.8586, 0.0907, 0.6679], ["O", 0.9719, 0.367, 0.8509], ["O", 0.0573, 0.5862, 0.905], ["Dy", 0.6759, 0.6535, 0.9266], ["O", 0.6248, 0.7361, 0.8913], ["O", 0.2639, 0.4683, 0.7381], ["O", 0.1792, 0.7066, 0.6822], ["Dy", 0.1514, 0.515, 0.8199], ["Dy", 0.9862, 0.7041, 0.8748], ["O", 0.3925, 0.7649, 0.7289], ["Dy", 0.6735, 0.4973, 0.6545], ["O", 0.4981, 0.5141, 0.6229], ["O", 0.689, 0.3442, 0.9628], ["O", 0.3477, 0.0406, 0.6684], ["O", 0.0559, 0.6484, 0.8323], ["Dy", 0.4069, 0.4598, 0.8231], ["O", 0.8024, 0.5238, 0.6899], ["Dy", 0.1203, 0.4396, 0.8869], ["O", 0.1214, 0.3193, 0.621], ["Dy", 0.2262, 0.6809, 0.9364], ["O", 0.5764, 0.8606, 0.7751], ["O", 0.1651, 0.3079, 0.9624], ["O", 0.8068, 0.1487, 0.9621], ["O", 0.8253, 0.6519, 0.9625], ["Dy", 0.7504, 0.3154, 0.7052], ["Dy", 0.1787, 0.6726, 0.6391], ["Mg", 0.5093, 0.8046, 0.8139], ["O", 0.5083, 0.5542, 0.9629], ["O", 0.6884, 0.7003, 0.7512], ["Dy", 0.5464, 0.1595, 0.9385], ["O", 0.9875, 0.7338, 0.7467], ["Dy", 0.6016, 0.3793, 0.7632], ["O", 0.3514, 0.6196, 0.7985], ["Mg", 0.9369, 0.5679, 0.7679], ["O", 0.9939, 0.3557, 0.6907], ["O", 0.2947, 0.5168, 0.9179], ["Mg", 0.9918, 0.8189, 0.9465], ["Dy", 0.8575, 0.9098, 0.6545], ["O", 0.1537, 0.8107, 0.9596], ["O", 0.9815, 0.4458, 0.7902], ["O", 0.014, 0.9737, 0.6224], ["Dy", 0.8565, 0.4822, 0.9342], ["O", 0.9526, 0.9415, 0.7809], ["O", 0.0291, 0.5063, 0.9607], ["Dy", 0.8033, 0.1853, 0.8721], ["O", 0.1914, 0.1488, 0.7351], ["O", 0.8198, 0.0831, 0.7947], ["Dy", 0.2995, 0.342, 0.6468], ["O", 0.3382, 0.1804, 0.6206], ["Mg", 0.5032, 0.2004, 0.6462], ["Dy", 0.8211, 0.7004, 0.7163], ["O", 0.7799, 0.1462, 0.6182], ["O", 0.9749, 0.1983, 0.7471], ["O", 0.4349, 0.4245, 0.778], ["O", 0.5563, 0.4412, 0.9137], ["O", 0.4616, 0.1258, 0.8966], ["O", 0.3569, 0.6892, 0.6185], ["Dy", 0.9758, 0.1586, 0.9417], ["O", 0.1764, 0.8993, 0.8637], ["O", 0.4765, 0.3413, 0.6694], ["O", 0.2515, 0.9793, 0.7962]]}, "definitions": "The barrier for holes is the channel's valence edge less the insulator's, and that for electrons is the insulator's conduction edge less the channel's. By our own rule, the glass's valence edge passes over one filled level for every 20 anions, which in oxides usually puts it 0.2 to 0.7 eV under the highest, and with nitrogen can put it further. Its conduction edge passes over up to as many empty levels that are spread over fewer than ten atoms.", "notes_on_the_results": {"known_limit": "Against 12 measured cases on GaN and SiC, ten of this method's conduction edges were within about 0.8 eV, as often high as low. MgO's was about 3 eV too low, and that of an oxide of Al and Ti 1.5 eV too high. So a change in the barrier for electrons between insulators was no better than predicting none. Where our DFT code holds a lanthanide's 4f shell in the core, it uses pslibrary's PAW files with an added f projector. That projector was set by agreement with VASP, so a repeat in VASP isn't wholly independent. "}, "run_times": ["r²SCAN and HSE06 on the channel's crystal in our DFT code (4 atoms): 11 s on 16 vCPUs (Intel Xeon).", "melt, quench and vibrations of the glass with PET-MAD, 6 runs (96 atoms): 2,315 to 2,962 s each on 4 vCPUs (AMD EPYC).", "r²SCAN relaxation of the glass in our DFT code, 6 runs (96 atoms): 80 to 726 s each on 16 vCPUs (AMD EPYC, Intel Xeon).", "levels of the glass in our DFT code, once with HSE06 and twice with dielectric-dependent PBE0, 6 runs (96 atoms): 178 to 301 s each on 16 vCPUs (AMD EPYC, Intel Xeon).", "melt and quench of the insulator on the channel with PET-MAD, 10 runs (285 atoms): 971 to 2,263 s each on 16 vCPUs (AMD EPYC, Intel Xeon).", "r²SCAN relaxation of the stack in our DFT code, 10 runs (375 atoms): 327 to 1,827 s each on 16 vCPUs (AMD EPYC, Intel Xeon)."]}